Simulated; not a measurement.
{"formula": "InGeSe3", "space_group": "P-31m", "property": "electric field gradients and quadrupole couplings", "method": {"name": "r²SCAN+rVV10", "program": "dft", "known_error": "In our tests on 74 crystals, 83 quadrupole couplings of various elements lay typically 10% from the measured ones, and within 25% four times in five, though small ones can be far off."}, "notes": ["The gradients are for atoms at rest. Vzz is the tensor's principal value of largest size. A coupling is the size of eQVzz/h, for the isotope's tabulated quadrupole moment Q (Stone, IAEA, INDC(NDS)-0833, 2021).", "Spin–orbit coupling is left out, which can move the gradients at and beside In. In our tests it moved some heavy elements' by next to nothing, and Bi's in Bi₂Se₃ by over half."], "caution": "The crystal's structure or ground state is in some doubt; see the notes after the results.", "values": {"sites": {"In": {"Vzz_1e21_V_per_m2": -1.75, "asymmetry": 0.0, "Vzz_axis": "along c", "isotope": "115In", "quadrupole_coupling_size_MHz": 32.7, "highest_NQR_line_MHz": 5.46}, "Ge": {"Vzz_1e21_V_per_m2": -6.87, "asymmetry": 0.0, "isotope": "73Ge", "quadrupole_coupling_size_MHz": 32.6, "highest_NQR_line_MHz": 5.43}, "Se": {"Vzz_1e21_V_per_m2": 24.0, "asymmetry": 0.02}}}, "structure": {"cell": {"a": 6.6, "c": 6.79}, "sites": [["In", "2c", "1/3", "2/3", 0], ["Ge", "2e", 0, 0, 0.174], ["Se", "6k", 0.3459, 0, 0.2621]], "relaxed_in": "r²SCAN+rVV10", "starting_structure": "a calculated one, made by putting other elements into a structure from the Materials Project or the Crystallography Open Database and relaxing it with the learned potential PET-OMat"}, "ground_state": {"method": "r²SCAN+rVV10", "program": "dft", "energy_above_hull_meV_per_atom": 0, "magnetic_order": "none"}, "notes_on_the_results": {"notes": ["By Löwdin's projections, In's p orbital along the axis of Vzz holds 0.55 electrons, and the two across it 0.53 each on average. These counts move charge from anions to cations, so they compare only between sites with like neighbours, and to about 0.03 electron. In our tests an imbalance of under 0.2 electron followed the gradient poorly.", "The remaining notes are on the crystal's structure and ground state.", "At its size, the gap in r²SCAN+rVV10 is typically 20 to 40% too narrow, by our tests, and can be under half the real one."]}, "run_times": {"this_property": ["r²SCAN+rVV10 single point with electric field gradients (10 atoms, 192 k-points): 20 s on 4 vCPUs (AMD EPYC).", "r²SCAN+rVV10 single point (10 atoms, 192 k-points): 19 s on 4 vCPUs (AMD EPYC).", "Together these used 2.6 vCPU-minutes."]}}